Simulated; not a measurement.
{"formula": "Gd3ONS2", "space_group": "C2/m", "property": "effective masses", "method": {"name": "r²SCAN without spin–orbit coupling or phonons, as the bare bands' conductivity masses, averaged over each edge's carriers at 300 K", "program": "The DFT code and BoltzTraP2 26.3.1", "known_error": "We have no test on magnets, whose masses depend strongly on the functional."}, "notes": ["A carrier's mass is the harmonic mean over directions.", "The distance to the next band is the least at one k-point, among the states within 0.1 eV of the edge.", "Spin–orbit coupling on its heavy atoms can change the masses markedly.", "The moments are held in their order, which a real crystal may have lost at 300 K. Another order, even of nearly the same energy, can halve or double a heavy mass.", "The remaining notes are on the crystal's structure and ground state.", "The gap in r²SCAN is typically 20 to 30% too narrow, by our tests.", "r²SCAN can choose the wrong magnetic order, or give one to a crystal that really has none."], "caution": "The crystal's structure or ground state is in some doubt; see the notes after the results.", "values": {"electron_mass_mₑ": 1.2, "electron_masses_by_direction_mₑ": {"along b": 0.43, "normal to the bc plane": 6.2, "along c": 20}, "electron_density_of_states_mass_mₑ": 1.9, "effective_density_of_conduction_states_at_300_K_per_cm3": 6.3e+19, "distance_to_the_next_conduction_band_of_its_spin_eV": 0.06, "hole_mass_mₑ": 1.8, "hole_masses_by_direction_mₑ": {"at 7° from a": 1.1, "along b": 1.6, "at 7° from the normal to the ab plane": 8.6}, "hole_density_of_states_mass_mₑ": 2.7, "effective_density_of_valence_states_at_300_K_per_cm3": 1.1e+20, "distance_to_the_next_valence_band_of_its_spin_eV": 0.0}, "structure": {"cell": {"a": 15.258, "b": 3.878, "c": 9.627, "beta": 99.11}, "sites": [["Gd", "4i", 0.0504, 0, 0.2655], ["Gd", "4i", 0.1982, 0, 0.6714], ["Gd", "4i", 0.3878, 0, 0.0533], ["O", "4i", 0.4619, 0, 0.8599], ["N", "4i", 0.097, 0, 0.8068], ["S", "4i", 0.2138, 0, 0.1527], ["S", "4i", 0.3662, 0, 0.5278]], "relaxed_in": "r²SCAN", "starting_structure": "a calculated one, made by putting other elements into a structure from the Materials Project or the Crystallography Open Database and relaxing it with the learned potential PET-OMat"}, "ground_state": {"method": "r²SCAN", "program": "dft", "energy_above_hull_meV_per_atom": 5, "magnetic_order": "antiferromagnetic", "kind_of_order_is_decided_in_this_method": false}, "notes_on_the_results": {"notes": ["The magnetic cell is twice as large as the crystal's primitive cell. That folds the bands, so the next band can be the same one, brought from another wavevector.", "The remaining notes are on the crystal's structure and ground state.", "The magnetic order is undecided, since the lowest states are too close to rank with confidence."]}, "run_times": {"this_property": ["r²SCAN single point with band energies, 9 runs (28 atoms, 80 k-points, spin-polarised): from 42 s (bands at 1 k-point) to 6.1 min (bands at 171 k-points) on 16 vCPUs (Intel Xeon), summing to 28 min.", "BoltzTraP2, band interpolation and Boltzmann transport (28 atoms, 18 bands, 419 irreducible k-points): 7 s on 4 vCPUs (AMD EPYC).", "Together these used 7.5 vCPU-hours."]}}